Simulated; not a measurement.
{"material": "Sc on AlP(110)", "family": "semiconductors under one contact", "design": {"semiconductor": "AlP", "face": "(110)", "contact": "Sc"}, "name": "Sc on AlP(110)", "semiconductor": "AlP", "semiconductor_face": "(110)", "contact": "Sc", "contact_structure": "hcp", "contact_space_group": "P6_3/mmc", "spin": "none, so any magnetic order is left out", "terminating_element": null, "segregated_element": null, "method": "Periodic cells of alternating semiconductor and contact, each with two interfaces and its own orientation of the contact, which takes the strain. The learned potential PET-MAD chose each cell's endings and arrangement. Our DFT code then relaxed all but the semiconductor's middle in r²SCAN (PAW, 480 eV). A barrier joins r²SCAN's Fermi level to the bulk's HSE06 band edges through the electrostatic potential in that middle, with spin–orbit coupling in the valence edge. It and the interface energy are means of the cell's two interfaces. The interface energy is against the bulk semiconductor and the strained contact, whose strain energy is the learned potential's, at the chemical potentials given, which are in the middle of any range that is left free, and against the pure element for any added atoms. That with no reservoir has each cell at the potentials that favour it least, of those that the two crystals allow. A relaxation has settled once its forces are under 0.12 eV/Å and the next step promises under 0.03 eV, or once they are under 0.35 eV/Å and two steps have gained under 0.03 eV.", "check_against_measurements": {"summary": "The calculated electron barriers were compared with 84 published values, for cleanly laid metals and a few silicides on 16 semiconductors, and their difference between two semiconductors under one contact was 0.42 eV off (root mean square), or 0.38 eV without two partly finished cases. Diamond, SiC, GaN and ZnO were then set aside, as their barriers had been 0.6 to 1.2 eV off in separate checks of changing the contact, and on the other eleven it was 0.30 eV off, against 0.58 eV for predicting none, with barriers that were 0.16 eV too low on average, and nearly 0.4 eV on ZnS, ZnTe and CdTe. The difference between two contacts on one III–V crystal was worse than predicting none, and so was that between two nitrides or other such compounds on Si or Ge. On Ge, counting a later comparison, six of the seven contacts that were calculated under 0.35 eV measure 0.49 to 0.60. The ordered alloys, InAs, GaSb, AlSb, AlP, BP, BAs, BeTe, CdSe, the polar faces of CdS, compound contacts on any of these but Si and Ge, hole barriers, interface energies and the effect of changing the face are unchecked.", "properties": {"electron barrier": {"bar": "missed, with an error in a change of 0.42 eV, against a bar of 0.40 and 1.50 for predicting no change, once two partly finished cases are counted", "least_change_taken_as_resolved": "0.45 eV"}}, "failed": {"a barrier's change between two contacts on one III–V crystal": "an error in a change of 0.22 eV, against a bar of 0.40 and 0.17 for predicting no change", "a barrier's change between two nitrides or other such compounds on Si or Ge": "an error in a change of 0.36 eV, against a bar of 0.40 and 0.26 for predicting no change"}}, "notes": ["every interface is clean and at 0 K; the search lets the outer 3 to 4 Å of each crystal mix, which for a reactive metal can take up most or all of the contact, as that may be only 11 Å thick", "the search is short and can miss the lowest arrangement, and the barriers have no image lowering or band bending", "the k-mesh is shifted to leave out the zone's centre, so states at a band's very edge aren't sampled; a negative barrier means that the Fermi level lies in the band, and its size is rough", "VASP supplied the band edges' small steps from the k-mesh to the true extrema, and the spin–orbit shift"], "caution": "Some of these results are doubtful; see the notes after them.", "electron_barrier_eV": 0.28, "hole_barrier_eV": 1.98, "hse06_band_gap_eV": 2.26, "interface_energy_J_per_m2": -1.42, "interface_energy_with_no_reservoir_J_per_m2": -1.04, "values_are": "means over the cells", "cells_without_a_result": 0, "barrier_standard_error_eV": 0.07, "barrier_standard_error_is": "from the 0.14 eV by which such a contact's cells usually scatter", "chemical_potentials_against_the_elements_eV": {"Al": -0.75, "P": -0.75, "Sc": 0.0}, "cells": [{"contact_face": "(10-10)", "contact_strains_percent": [4.8, -2.5], "area_angstrom2": 105.9, "formula": "Al60P67Sc61", "electron_barrier_eV": 0.27, "hole_barrier_eV": 1.99, "interface_energy_J_per_m2": -1.56, "rough_electron_barriers_at_the_semiconductors_upper_and_lower_faces_from_the_field_in_its_middle_eV": [0.33, 0.2], "depth_of_the_deepest_atom_whose_bonding_differs_from_the_bulks_angstrom": 3.8, "k_mesh": [4, 2, 1], "largest_force_eV_per_angstrom": 0.079, "relaxation_settled": true, "thickest_mixed_layer_angstrom": 3.7, "contact_atoms": 61, "contact_atoms_over_3.6_angstrom_from_the_semiconductors": 20, "structure_from_the_learned_potential": {"lattice_angstrom": [[3.869, 5.472, 0.0], [-11.608, 10.944, 0.0], [5.025, -0.978, 37.968]], "species": ["Sc", "Sc", "Sc", "Sc", "Sc", "Sc", "Sc", "Sc", "Sc", "P", "P", "P", "P", "Al", "Sc", "P", "Al", "Sc", "Sc", "Sc", "Sc", "Sc", "Sc", "Sc", "Sc", "Sc", "P", "Al", "Al", "P", "P", "Al", "P", "Al", "Al", "P", "Al", "P", "Al", "P", "Al", "Al", "Al", "P", "P", "P", "Al", "P", "Al", "P", "Al", "P", "Al", "P", "Al", "P", "Al", "P", "Al", "P", "Al", "P", "Al", "P", "Al", "P", "Al", "P", "Al", "P", "Al", "P", "Al", "P", "Al", "P", "Al", "P", "Al", "P", "Al", "P", "Al", "P", "Al", "P", "Al", "P", "Al", "P", "Al", "P", "Al", "P", "Al", "P", "Al", "P", "Al", "P", "Al", "P", "Al", "P", "Al", "P", "Al", "P", "Al", "P", "Al", "P", "Al", "P", "Al", "P", "P", "P", "P", "P", "Al", "Al", "Al", "Al", "Al", "P", "Al", "Al", "Al", "P", "Al", "P", "P", "P", "P", "Al", "Sc", "Sc", "Sc", "P", "P", "P", "Sc", "Sc", "Sc", "Sc", "P", "Al", "P", "Al", "Al", "P", "Sc", "Sc", "Sc", "Sc", "P", "Sc", "Sc", "Sc", "Sc", "Sc", "Sc", "Sc", "Sc", "Sc", "Sc", "Sc", "Sc", "Sc", "Sc", "Sc", "Sc", "Sc", "Sc", "Sc", "Sc", "Sc", "Sc", "Sc", "Sc", "Sc", "Sc", "Sc", "Sc", "Sc", "Sc", "Sc"], "cartesian_positions_angstrom": [[-9.058, 12.227, -14.85], [-2.16, 5.834, -14.831], [-7.492, 15.2, -14.68], [-3.789, 10.417, -14.825], [1.683, 7.205, -14.824], [-5.347, 7.464, -14.656], [-0.695, 9.0, -14.443], [0.429, 3.924, -14.267], [-7.658, 9.687, -13.608], [0.075, 1.21, -13.713], [-0.089, 6.386, -13.255], [-3.726, 12.566, -13.306], [-2.126, 3.692, -13.198], [-2.994, 8.232, -13.022], [-6.372, 12.569, -12.88], [-8.898, 13.934, -12.784], [-5.083, 9.77, -12.196], [2.112, 5.466, -12.015], [-1.973, 10.921, -12.021], [-9.836, 11.233, -11.959], [-2.004, 5.643, -11.739], [-0.047, 2.818, -11.442], [-0.022, 8.228, -11.397], [-7.466, 8.251, -10.883], [-7.98, 13.986, -10.374], [-3.772, 8.157, -10.26], [-5.81, 12.555, -9.93], [-7.611, 10.974, -10.165], [-4.093, 10.901, -9.862], [1.86, 7.153, -9.814], [-9.752, 12.394, -9.589], [0.202, 5.287, -9.713], [-5.841, 6.69, -9.592], [-3.941, 5.201, -9.689], [3.745, 5.695, -9.663], [-1.754, 6.777, -9.489], [-5.764, 13.765, -7.825], [-3.892, 9.542, -7.848], [-5.865, 8.189, -7.728], [-7.7, 9.674, -7.981], [-1.924, 2.772, -7.698], [-9.701, 13.68, -7.616], [-1.884, 8.204, -7.633], [-7.768, 15.08, -7.8], [0.025, 4.12, -7.662], [-3.858, 4.109, -7.621], [-7.692, 10.911, -5.87], [-5.787, 12.339, -5.896], [-3.889, 5.506, -5.739], [-1.95, 6.831, -5.755], [-3.885, 10.918, -5.832], [-5.84, 6.838, -5.808], [-11.603, 10.935, -5.794], [-9.635, 12.252, -5.775], [0.004, 5.496, -5.754], [1.954, 6.832, -5.811], [-5.804, 13.68, -3.869], [-7.738, 9.576, -3.869], [-1.935, 8.208, -3.869], [-3.869, 4.104, -3.869], [-5.804, 8.208, -3.869], [-3.869, 9.576, -3.869], [-9.673, 13.68, -3.869], [-7.738, 15.048, -3.869], [-1.935, 2.736, -3.869], [0.0, 4.104, -3.869], [-7.738, 10.944, -1.935], [-5.804, 12.312, -1.935], [-3.869, 5.472, -1.935], [-1.935, 6.84, -1.935], [-3.869, 10.944, -1.935], [-5.804, 6.84, -1.935], [-11.608, 10.944, -1.935], [-9.673, 12.312, -1.935], [0.0, 5.472, -1.935], [1.935, 6.84, -1.935], [-5.804, 13.68, 0.0], [-7.738, 9.576, 0.0], [-1.935, 8.208, 0.0], [-3.869, 4.104, 0.0], [-5.804, 8.208, 0.0], [-3.869, 9.576, 0.0], [-9.673, 13.68, 0.0], [-7.738, 15.048, 0.0], [-1.935, 2.736, 0.0], [0.0, 4.104, 0.0], [-7.738, 10.944, 1.935], [-5.804, 12.312, 1.935], [-3.869, 5.472, 1.935], [-1.935, 6.84, 1.935], [-3.869, 10.944, 1.935], [-5.804, 6.84, 1.935], [-11.608, 10.944, 1.935], [-9.673, 12.312, 1.935], [0.0, 5.472, 1.935], [1.935, 6.84, 1.935], [-5.804, 13.68, 3.869], [-7.738, 9.576, 3.869], [-1.935, 8.208, 3.869], [-3.869, 4.104, 3.869], [-5.804, 8.208, 3.869], [-3.869, 9.576, 3.869], [-9.673, 13.68, 3.869], [-7.738, 15.048, 3.869], [-1.935, 2.736, 3.869], [0.0, 4.104, 3.869], [-7.753, 10.985, 5.739], [-5.806, 12.322, 5.792], [-3.856, 5.435, 5.812], [-1.922, 6.809, 5.861], [-3.883, 10.951, 5.749], [-5.799, 6.778, 5.737], [-11.655, 10.951, 5.776], [-9.719, 12.311, 5.831], [0.042, 5.467, 5.88], [1.946, 6.896, 5.865], [-3.91, 9.516, 7.623], [-7.689, 9.539, 7.604], [-7.824, 15.001, 7.69], [-3.893, 4.065, 7.761], [-5.827, 13.748, 7.658], [-5.797, 8.089, 7.653], [-1.886, 2.839, 7.8], [-1.96, 8.158, 7.821], [-9.734, 13.597, 7.815], [0.049, 4.231, 8.013], [-7.455, 10.969, 9.405], [-3.987, 10.821, 9.561], [3.588, 5.442, 9.576], [-5.83, 6.735, 9.588], [-3.869, 5.295, 9.772], [-5.786, 12.63, 9.717], [-9.67, 12.076, 9.772], [2.092, 7.173, 9.85], [-2.189, 7.005, 9.928], [-0.019, 5.806, 10.058], [-4.471, 8.429, 11.156], [-9.798, 9.582, 11.078], [0.601, 3.076, 11.132], [-7.049, 9.785, 11.445], [-8.523, 15.064, 11.584], [-3.619, 3.766, 11.646], [-3.742, 12.678, 11.53], [-7.735, 12.498, 11.774], [1.778, 6.355, 12.368], [-1.413, 7.343, 12.509], [-3.271, 8.996, 13.46], [-5.099, 4.81, 13.136], [-5.621, 7.05, 13.048], [-8.468, 10.269, 13.405], [-5.611, 13.226, 13.501], [-0.346, 2.548, 13.448], [-2.643, 3.778, 14.122], [-7.73, 14.957, 14.234], [-5.827, 9.415, 14.073], [-9.877, 12.292, 14.56], [0.028, 6.954, 14.784], [-3.491, 11.702, 14.714], [0.577, 4.272, 15.244], [-1.847, 8.949, 15.614], [-4.19, 6.692, 15.229], [-6.86, 11.973, 15.612], [2.596, 6.744, 15.543], [-8.644, 9.183, 15.854], [0.485, 8.186, 17.317], [-1.632, 5.639, 16.993], [-6.25, 8.021, 17.411], [-10.763, 10.852, 17.421], [-4.38, 10.71, 17.492], [-8.888, 13.658, 17.325], [-0.387, 2.824, 18.219], [1.592, 5.464, 18.385], [-3.01, 7.982, 18.478], [-7.62, 10.789, 18.483], [-4.966, 5.301, 18.198], [-5.693, 13.439, 18.438], [-2.647, 4.387, 19.988], [-0.685, 6.996, 20.102], [-5.027, 9.372, 20.334], [-9.959, 12.278, 20.25], [-3.176, 12.205, 20.255], [-7.868, 14.86, 20.277], [0.42, 4.256, 21.02], [2.305, 7.054, 21.079], [-1.752, 9.591, 21.368], [-6.414, 11.986, 21.173], [-3.666, 6.804, 22.02], [-8.527, 9.336, 21.015]]}, "structure_relaxed_in_r2scan": {"lattice_angstrom": [[3.869, 5.472, 0.0], [-11.608, 10.944, 0.0], [5.142, -0.848, 37.875]], "species": ["Sc", "Sc", "Sc", "Sc", "Sc", "Sc", "Sc", "Sc", "Sc", "P", "P", "P", "P", "Al", "Sc", "P", "Al", "Sc", "Sc", "Sc", "Sc", "Sc", "Sc", "Sc", "Sc", "Sc", "P", "Al", "Al", "P", "P", "Al", "P", "Al", "Al", "P", "Al", "P", "Al", "P", "Al", "Al", "Al", "P", "P", "P", "Al", "P", "Al", "P", "Al", "P", "Al", "P", "Al", "P", "Al", "P", "Al", "P", "Al", "P", "Al", "P", "Al", "P", "Al", "P", "Al", "P", "Al", "P", "Al", "P", "Al", "P", "Al", "P", "Al", "P", "Al", "P", "Al", "P", "Al", "P", "Al", "P", "Al", "P", "Al", "P", "Al", "P", "Al", "P", "Al", "P", "Al", "P", "Al", "P", "Al", "P", "Al", "P", "Al", "P", "Al", "P", "Al", "P", "Al", "P", "Al", "P", "P", "P", "P", "P", "Al", "Al", "Al", "Al", "Al", "P", "Al", "Al", "Al", "P", "Al", "P", "P", "P", "P", "Al", "Sc", "Sc", "Sc", "P", "P", "P", "Sc", "Sc", "Sc", "Sc", "P", "Al", "P", "Al", "Al", "P", "Sc", "Sc", "Sc", "Sc", "P", "Sc", "Sc", "Sc", "Sc", "Sc", "Sc", "Sc", "Sc", "Sc", "Sc", "Sc", "Sc", "Sc", "Sc", "Sc", "Sc", "Sc", "Sc", "Sc", "Sc", "Sc", "Sc", "Sc", "Sc", "Sc", "Sc", "Sc", "Sc", "Sc", "Sc", "Sc"], "cartesian_positions_angstrom": [[-9.013, 12.148, -14.824], [-2.144, 5.759, -14.884], [-7.516, 15.139, -14.651], [-3.956, 10.354, -14.836], [1.733, 7.219, -14.864], [-5.512, 7.332, -14.652], [-0.744, 8.908, -14.407], [0.458, 3.84, -14.247], [-7.734, 9.582, -13.682], [0.099, 1.157, -13.709], [-0.043, 6.377, -13.31], [-3.879, 12.453, -13.269], [-2.099, 3.685, -13.199], [-3.127, 8.116, -13.112], [-6.51, 12.378, -12.792], [-8.887, 13.899, -12.756], [-5.136, 9.636, -12.224], [2.132, 5.431, -12.037], [-2.072, 10.852, -12.017], [-9.754, 11.286, -11.954], [-1.944, 5.66, -11.759], [-0.019, 2.8, -11.4], [0.063, 8.201, -11.407], [-7.558, 8.226, -10.926], [-7.902, 13.961, -10.374], [-3.712, 8.135, -10.286], [-5.824, 12.443, -9.833], [-7.731, 10.954, -10.018], [-4.038, 10.874, -9.864], [1.905, 7.144, -9.815], [-9.778, 12.407, -9.575], [0.262, 5.269, -9.73], [-5.853, 6.735, -9.63], [-4.026, 5.159, -9.768], [3.756, 5.65, -9.68], [-1.663, 6.816, -9.535], [-5.769, 13.735, -7.807], [-3.886, 9.532, -7.833], [-5.85, 8.179, -7.751], [-7.709, 9.642, -7.898], [-1.918, 2.804, -7.729], [-9.698, 13.703, -7.631], [-1.852, 8.218, -7.679], [-7.75, 15.08, -7.773], [0.031, 4.142, -7.65], [-3.849, 4.146, -7.647], [-7.703, 10.92, -5.858], [-5.793, 12.335, -5.868], [-3.877, 5.513, -5.759], [-1.942, 6.855, -5.768], [-3.884, 10.921, -5.844], [-5.835, 6.839, -5.805], [-11.603, 10.952, -5.8], [-9.641, 12.274, -5.771], [0.006, 5.513, -5.762], [1.953, 6.856, -5.819], [-5.804, 13.68, -3.869], [-7.738, 9.576, -3.869], [-1.935, 8.208, -3.869], [-3.869, 4.104, -3.869], [-5.804, 8.208, -3.869], [-3.869, 9.576, -3.869], [-9.673, 13.68, -3.869], [-7.738, 15.048, -3.869], [-1.935, 2.736, -3.869], [0.0, 4.104, -3.869], [-7.738, 10.944, -1.935], [-5.804, 12.312, -1.935], [-3.869, 5.472, -1.935], [-1.935, 6.84, -1.935], [-3.869, 10.944, -1.935], [-5.804, 6.84, -1.935], [-11.608, 10.944, -1.935], [-9.673, 12.312, -1.935], [0.0, 5.472, -1.935], [1.935, 6.84, -1.935], [-5.804, 13.68, 0.0], [-7.738, 9.576, 0.0], [-1.935, 8.208, 0.0], [-3.869, 4.104, 0.0], [-5.804, 8.208, 0.0], [-3.869, 9.576, 0.0], [-9.673, 13.68, 0.0], [-7.738, 15.048, 0.0], [-1.935, 2.736, 0.0], [0.0, 4.104, 0.0], [-7.738, 10.944, 1.935], [-5.804, 12.312, 1.935], [-3.869, 5.472, 1.935], [-1.935, 6.84, 1.935], [-3.869, 10.944, 1.935], [-5.804, 6.84, 1.935], [-11.608, 10.944, 1.935], [-9.673, 12.312, 1.935], [0.0, 5.472, 1.935], [1.935, 6.84, 1.935], [-5.804, 13.68, 3.869], [-7.738, 9.576, 3.869], [-1.935, 8.208, 3.869], [-3.869, 4.104, 3.869], [-5.804, 8.208, 3.869], [-3.869, 9.576, 3.869], [-9.673, 13.68, 3.869], [-7.738, 15.048, 3.869], [-1.935, 2.736, 3.869], [0.0, 4.104, 3.869], [-7.742, 10.988, 5.75], [-5.798, 12.33, 5.789], [-3.853, 5.432, 5.833], [-1.924, 6.819, 5.852], [-3.871, 10.951, 5.764], [-5.79, 6.793, 5.75], [-11.651, 10.954, 5.79], [-9.709, 12.316, 5.827], [0.041, 5.471, 5.885], [1.949, 6.902, 5.857], [-3.892, 9.528, 7.623], [-7.672, 9.547, 7.604], [-7.809, 15.015, 7.693], [-3.882, 4.058, 7.774], [-5.814, 13.763, 7.669], [-5.776, 8.101, 7.692], [-1.871, 2.828, 7.819], [-1.959, 8.158, 7.834], [-9.718, 13.609, 7.829], [0.056, 4.234, 7.976], [-7.502, 10.978, 9.408], [-3.964, 10.823, 9.573], [3.612, 5.44, 9.606], [-5.81, 6.717, 9.6], [-3.861, 5.276, 9.804], [-5.773, 12.604, 9.692], [-9.659, 12.096, 9.761], [2.081, 7.132, 9.842], [-2.164, 6.974, 9.909], [-0.008, 5.781, 10.021], [-4.45, 8.424, 11.18], [-9.825, 9.533, 11.036], [0.649, 3.066, 11.217], [-7.033, 9.797, 11.426], [-8.528, 15.051, 11.582], [-3.634, 3.77, 11.68], [-3.735, 12.72, 11.561], [-7.739, 12.488, 11.777], [1.76, 6.356, 12.432], [-1.459, 7.348, 12.528], [-3.271, 9.004, 13.435], [-5.119, 4.816, 13.161], [-5.604, 7.052, 13.07], [-8.462, 10.206, 13.36], [-5.616, 13.19, 13.526], [-0.391, 2.549, 13.475], [-2.67, 3.782, 14.144], [-7.769, 14.93, 14.188], [-5.8, 9.43, 14.095], [-9.882, 12.285, 14.53], [0.043, 6.955, 14.764], [-3.457, 11.77, 14.822], [0.628, 4.27, 15.172], [-1.857, 8.986, 15.596], [-4.167, 6.728, 15.223], [-6.879, 11.977, 15.679], [2.601, 6.704, 15.58], [-8.682, 9.235, 15.876], [0.497, 8.21, 17.342], [-1.588, 5.656, 16.974], [-6.264, 8.248, 17.435], [-10.775, 10.828, 17.405], [-4.368, 10.805, 17.552], [-8.954, 13.698, 17.254], [-0.372, 2.875, 18.16], [1.774, 5.507, 18.534], [-2.932, 8.046, 18.432], [-7.766, 10.995, 18.575], [-4.974, 5.423, 18.146], [-5.7, 13.469, 18.415], [-2.652, 4.452, 19.917], [-0.715, 6.995, 20.089], [-4.878, 9.324, 20.326], [-10.5, 11.938, 20.37], [-3.064, 12.255, 20.2], [-8.048, 14.211, 20.339], [0.404, 4.239, 21.016], [2.126, 7.165, 21.148], [-1.694, 9.596, 21.28], [-6.167, 11.836, 21.181], [-3.705, 6.807, 21.88], [-8.53, 9.284, 20.958]]}}, {"contact_face": "(0001)", "contact_strains_percent": [-3.1, -5.1], "area_angstrom2": 105.9, "formula": "Al65P72Sc73", "electron_barrier_eV": 0.3, "hole_barrier_eV": 1.96, "interface_energy_J_per_m2": -1.36, "rough_electron_barriers_at_the_semiconductors_upper_and_lower_faces_from_the_field_in_its_middle_eV": [0.38, 0.23], "k_mesh": [4, 2, 1], "largest_force_eV_per_angstrom": 0.07, "relaxation_settled": true, "thickest_mixed_layer_angstrom": 4.1, "contact_atoms": 73, "contact_atoms_over_3.6_angstrom_from_the_semiconductors": 25, "structure_from_the_learned_potential": {"lattice_angstrom": [[-7.738, 5.472, 0.0], [-3.869, -10.944, 0.0], [1.412, -1.813, 41.836]], "species": ["Sc", "Sc", "Sc", "Sc", "Sc", "Sc", "Sc", "Sc", "Sc", "Sc", "Sc", "Sc", "P", "P", "P", "P", "Sc", "Al", "Sc", "Sc", "Sc", "Sc", "Sc", "Sc", "P", "Sc", "Al", "Al", "Al", "Sc", "Sc", "Sc", "P", "P", "Al", "Sc", "Al", "P", "Sc", "P", "P", "Al", "P", "P", "P", "Al", "Al", "Al", "P", "P", "Al", "Al", "Al", "Al", "Al", "P", "Al", "P", "P", "Al", "P", "P", "Al", "P", "Al", "P", "Al", "P", "Al", "P", "Al", "P", "Al", "P", "Al", "P", "Al", "P", "Al", "P", "Al", "P", "Al", "P", "Al", "P", "Al", "P", "Al", "P", "Al", "P", "Al", "P", "Al", "P", "Al", "P", "Al", "P", "Al", "P", "Al", "P", "Al", "P", "Al", "P", "Al", "P", "Al", "P", "Al", "P", "Al", "P", "Al", "P", "Al", "P", "Al", "P", "Al", "P", "Al", "P", "Al", "P", "Al", "P", "Al", "P", "P", "P", "P", "P", "Al", "P", "Al", "Al", "Al", "Al", "Al", "Al", "Al", "P", "Al", "P", "P", "Al", "P", "P", "Sc", "P", "Al", "Sc", "P", "Sc", "Sc", "Sc", "P", "Sc", "Sc", "Sc", "Sc", "Sc", "P", "P", "Sc", "Sc", "Al", "P", "P", "Al", "Sc", "Sc", "Sc", "Sc", "Sc", "Sc", "Sc", "Sc", "Sc", "Sc", "Sc", "Sc", "Sc", "Sc", "Sc", "Sc", "Sc", "Sc", "Sc", "Sc", "Sc", "Sc", "Sc", "Sc", "Sc", "Sc", "Sc", "Sc", "Sc", "Sc", "Sc", "Sc", "Sc", "Sc", "Sc", "Sc"], "cartesian_positions_angstrom": [[-8.549, -1.948, -17.77], [-5.354, 2.86, -17.59], [-3.794, -8.661, -17.57], [-5.97, -3.736, -17.523], [-3.03, -2.396, -17.543], [-9.061, -5.054, -17.586], [-8.057, 1.364, -17.479], [-6.365, -6.787, -17.436], [-8.092, 4.652, -17.542], [-5.579, -0.668, -17.358], [-3.296, -5.528, -16.938], [-2.882, 1.131, -16.644], [-5.819, 1.262, -15.663], [-9.992, -2.412, -15.551], [-1.927, -3.792, -15.335], [-5.818, -5.346, -15.246], [-8.029, -0.579, -15.226], [-2.098, -1.149, -15.069], [-7.915, -3.886, -15.016], [-11.312, -4.807, -14.775], [-4.405, -3.136, -14.732], [-7.858, -7.342, -14.592], [-7.415, 2.966, -14.467], [-4.504, -7.338, -14.444], [-2.187, 1.614, -13.9], [-4.441, 0.079, -13.791], [-6.594, -2.041, -13.221], [-7.081, 0.623, -13.019], [-9.373, -5.455, -12.854], [-9.394, -2.491, -12.72], [-2.047, -4.532, -12.454], [-5.95, -5.105, -12.515], [-7.699, 4.645, -12.141], [-3.765, -6.549, -11.993], [-4.483, -2.898, -11.804], [-4.235, -9.163, -11.801], [-3.341, 1.732, -11.745], [-7.722, -6.8, -11.713], [-6.03, 2.761, -11.549], [-3.356, -0.936, -11.428], [-7.867, -1.055, -11.329], [-5.587, -0.214, -11.243], [-9.762, -3.942, -9.962], [-5.753, -4.028, -9.882], [-1.937, -4.005, -9.802], [-7.822, -5.334, -9.807], [-3.831, -5.476, -9.78], [-7.673, 5.388, -9.753], [-1.885, 1.478, -9.682], [-5.751, 1.305, -9.41], [-7.838, 0.09, -9.307], [-3.682, 0.015, -9.286], [-9.72, -2.791, -7.837], [-1.932, -2.799, -7.781], [-5.809, -2.79, -7.794], [-7.724, -6.721, -7.826], [-5.787, -8.092, -7.746], [-7.754, 4.091, -7.788], [-3.838, -6.805, -7.802], [-5.756, 2.825, -7.618], [-7.76, -1.478, -7.615], [-3.853, -1.473, -7.566], [-3.857, 0.02, -5.738], [-5.789, -4.123, -5.835], [-7.744, -5.452, -5.797], [-5.797, 1.368, -5.778], [-7.756, 5.485, -5.805], [-1.905, -4.117, -5.821], [-3.844, -5.479, -5.812], [-1.941, 1.405, -5.852], [-7.731, -0.019, -5.761], [-9.695, -4.107, -5.848], [-5.804, -8.208, -3.869], [-3.869, -1.368, -3.869], [-5.804, -2.736, -3.869], [-7.738, -6.84, -3.869], [-9.673, -2.736, -3.869], [-7.738, 4.104, -3.869], [-1.935, -2.736, -3.869], [-3.869, -6.84, -3.869], [-5.804, 2.736, -3.869], [-7.738, -1.368, -3.869], [-3.869, -5.472, -1.935], [-1.935, 1.368, -1.935], [-3.869, 0.0, -1.935], [-5.804, -4.104, -1.935], [-7.738, 0.0, -1.935], [-9.673, -4.104, -1.935], [-7.738, 5.472, -1.935], [-1.935, -4.104, -1.935], [-7.738, -5.472, -1.935], [-5.804, 1.368, -1.935], [-1.935, -2.736, 0.0], [-3.869, -6.84, 0.0], [-5.804, -8.208, 0.0], [-3.869, -1.368, 0.0], [-5.804, 2.736, 0.0], [-7.738, -1.368, 0.0], [-9.673, -2.736, 0.0], [-7.738, 4.104, 0.0], [-5.804, -2.736, 0.0], [-7.738, -6.84, 0.0], [-7.738, 5.472, 1.935], [-1.935, -4.104, 1.935], [-3.869, -5.472, 1.935], [-1.935, 1.368, 1.935], [-7.738, -5.472, 1.935], [-5.804, 1.368, 1.935], [-7.738, 0.0, 1.935], [-9.673, -4.104, 1.935], [-3.869, 0.0, 1.935], [-5.804, -4.104, 1.935], [-9.673, -2.736, 3.869], [-7.738, 4.104, 3.869], [-1.935, -2.736, 3.869], [-3.869, -6.84, 3.869], [-5.804, -2.736, 3.869], [-7.738, -6.84, 3.869], [-5.804, 2.736, 3.869], [-7.738, -1.368, 3.869], [-5.804, -8.208, 3.869], [-3.869, -1.368, 3.869], [-7.714, -0.015, 5.824], [-9.652, -4.042, 5.882], [-7.7, 5.515, 5.745], [-1.935, -4.178, 5.747], [-3.883, 0.028, 5.784], [-5.835, -4.107, 5.843], [-7.777, -5.461, 5.758], [-5.804, 1.396, 5.923], [-3.891, -5.484, 5.779], [-1.931, 1.35, 5.764], [-7.755, 4.066, 7.58], [-3.887, -1.429, 7.64], [-7.819, -6.879, 7.663], [-3.861, -6.932, 7.687], [-5.857, -8.232, 7.665], [-7.706, -1.212, 7.886], [-1.949, -2.792, 7.623], [-5.852, -2.674, 7.749], [-9.561, -2.717, 7.89], [-5.907, 2.696, 7.988], [-3.909, -5.419, 9.437], [-7.567, -5.427, 9.44], [-0.438, -0.479, 9.668], [-2.081, 1.347, 9.551], [-2.968, -0.858, 9.681], [-5.73, -3.935, 9.743], [-2.082, -3.951, 9.7], [-7.948, 0.062, 9.993], [-9.398, -3.867, 10.087], [-6.365, 1.951, 10.527], [-4.096, -8.963, 11.169], [-7.382, -6.697, 11.384], [-9.136, -1.72, 11.528], [-3.901, 1.607, 11.481], [-3.791, -6.485, 11.555], [-1.079, -2.366, 11.641], [-9.903, -6.286, 11.638], [-7.239, -4.036, 11.904], [-3.398, -1.106, 11.954], [-3.828, -3.809, 11.928], [-6.781, 1.609, 13.427], [-6.146, -7.191, 13.519], [-1.844, 0.24, 13.748], [-5.126, -1.236, 13.814], [-1.663, -4.122, 13.835], [-7.318, 4.295, 13.893], [-10.442, -3.981, 13.964], [-3.177, -6.214, 13.969], [-8.133, -2.12, 13.974], [-5.432, -4.122, 14.019], [-4.208, 1.578, 14.227], [-7.805, -4.759, 14.491], [-9.098, -7.03, 15.56], [-3.494, -3.811, 15.856], [-8.388, 2.858, 15.896], [-8.639, -0.252, 16.055], [-6.235, -2.452, 16.254], [-6.521, -8.742, 16.351], [-5.721, 0.868, 16.349], [-0.069, 0.258, 16.504], [-6.057, -5.581, 16.371], [-3.252, -0.753, 16.504], [-3.693, -7.467, 16.584], [-8.956, -3.616, 16.691], [-4.856, -8.764, 19.096], [-7.483, -6.916, 18.862], [-3.953, 0.858, 19.062], [-4.256, -2.372, 18.944], [-4.514, -5.582, 19.038], [-10.076, -5.076, 19.196], [-6.535, 2.754, 18.722], [-6.841, -0.532, 18.946], [-7.073, -3.748, 19.136], [-1.405, -0.998, 19.075], [-1.649, -4.141, 18.785], [-9.663, -1.871, 19.147], [-3.747, -7.27, 21.791], [-6.371, -5.46, 21.628], [-6.72, -8.557, 21.649], [-3.174, -0.865, 21.794], [-3.489, -4.063, 21.616], [-8.993, -3.582, 21.694], [-9.303, -6.768, 21.605], [-5.79, 1.041, 21.649], [-5.993, -2.179, 21.659], [-4.241, -10.484, 21.83], [-8.362, 2.783, 21.571], [-8.621, -0.411, 21.741]]}, "structure_relaxed_in_r2scan": {"lattice_angstrom": [[-7.738, 5.472, 0.0], [-3.869, -10.944, 0.0], [1.437, -1.765, 41.789]], "species": ["Sc", "Sc", "Sc", "Sc", "Sc", "Sc", "Sc", "Sc", "Sc", "Sc", "Sc", "Sc", "P", "P", "P", "P", "Sc", "Al", "Sc", "Sc", "Sc", "Sc", "Sc", "Sc", "P", "Sc", "Al", "Al", "Al", "Sc", "Sc", "Sc", "P", "P", "Al", "Sc", "Al", "P", "Sc", "P", "P", "Al", "P", "P", "P", "Al", "Al", "Al", "P", "P", "Al", "Al", "Al", "Al", "Al", "P", "Al", "P", "P", "Al", "P", "P", "Al", "P", "Al", "P", "Al", "P", "Al", "P", "Al", "P", "Al", "P", "Al", "P", "Al", "P", "Al", "P", "Al", "P", "Al", "P", "Al", "P", "Al", "P", "Al", "P", "Al", "P", "Al", "P", "Al", "P", "Al", "P", "Al", "P", "Al", "P", "Al", "P", "Al", "P", "Al", "P", "Al", "P", "Al", "P", "Al", "P", "Al", "P", "Al", "P", "Al", "P", "Al", "P", "Al", "P", "Al", "P", "Al", "P", "Al", "P", "Al", "P", "P", "P", "P", "P", "Al", "P", "Al", "Al", "Al", "Al", "Al", "Al", "Al", "P", "Al", "P", "P", "Al", "P", "P", "Sc", "P", "Al", "Sc", "P", "Sc", "Sc", "Sc", "P", "Sc", "Sc", "Sc", "Sc", "Sc", "P", "P", "Sc", "Sc", "Al", "P", "P", "Al", "Sc", "Sc", "Sc", "Sc", "Sc", "Sc", "Sc", "Sc", "Sc", "Sc", "Sc", "Sc", "Sc", "Sc", "Sc", "Sc", "Sc", "Sc", "Sc", "Sc", "Sc", "Sc", "Sc", "Sc", "Sc", "Sc", "Sc", "Sc", "Sc", "Sc", "Sc", "Sc", "Sc", "Sc", "Sc", "Sc"], "cartesian_positions_angstrom": [[-8.545, -1.914, -17.82], [-5.324, 2.846, -17.635], [-3.816, -8.647, -17.563], [-5.983, -3.765, -17.537], [-3.039, -2.462, -17.566], [-9.088, -5.044, -17.634], [-8.03, 1.353, -17.464], [-6.388, -6.795, -17.393], [-8.116, 4.652, -17.522], [-5.586, -0.736, -17.348], [-3.308, -5.538, -16.955], [-2.894, 1.097, -16.628], [-5.833, 1.218, -15.696], [-9.979, -2.393, -15.571], [-1.94, -3.826, -15.334], [-5.787, -5.374, -15.215], [-8.035, -0.612, -15.232], [-2.09, -1.249, -15.082], [-7.937, -3.951, -15.023], [-11.341, -4.791, -14.743], [-4.408, -3.15, -14.763], [-7.891, -7.397, -14.595], [-7.393, 2.934, -14.469], [-4.452, -7.322, -14.384], [-2.191, 1.648, -13.91], [-4.419, 0.09, -13.774], [-6.59, -2.06, -13.267], [-7.113, 0.594, -13.019], [-9.371, -5.494, -12.882], [-9.388, -2.495, -12.744], [-2.085, -4.546, -12.517], [-5.956, -5.111, -12.525], [-7.701, 4.641, -12.12], [-3.754, -6.561, -11.946], [-4.479, -2.88, -11.84], [-4.223, -9.178, -11.828], [-3.331, 1.781, -11.758], [-7.732, -6.767, -11.666], [-6.012, 2.768, -11.602], [-3.354, -0.947, -11.397], [-7.849, -1.076, -11.323], [-5.583, -0.195, -11.272], [-9.751, -3.948, -9.94], [-5.731, -4.013, -9.882], [-1.942, -4.003, -9.806], [-7.801, -5.304, -9.795], [-3.822, -5.46, -9.778], [-7.676, 5.403, -9.746], [-1.898, 1.477, -9.677], [-5.785, 1.308, -9.414], [-7.86, 0.08, -9.322], [-3.708, 0.039, -9.302], [-9.725, -2.788, -7.843], [-1.929, -2.791, -7.8], [-5.8, -2.773, -7.81], [-7.728, -6.705, -7.818], [-5.792, -8.081, -7.767], [-7.749, 4.097, -7.784], [-3.84, -6.789, -7.797], [-5.756, 2.836, -7.637], [-7.762, -1.475, -7.61], [-3.848, -1.453, -7.571], [-3.855, 0.031, -5.75], [-5.789, -4.108, -5.83], [-7.742, -5.446, -5.807], [-5.798, 1.38, -5.778], [-7.756, 5.484, -5.823], [-1.908, -4.106, -5.816], [-3.847, -5.472, -5.823], [-1.938, 1.417, -5.85], [-7.733, -0.012, -5.773], [-9.696, -4.099, -5.836], [-5.804, -8.208, -3.869], [-3.869, -1.368, -3.869], [-5.804, -2.736, -3.869], [-7.738, -6.84, -3.869], [-9.673, -2.736, -3.869], [-7.738, 4.104, -3.869], [-1.935, -2.736, -3.869], [-3.869, -6.84, -3.869], [-5.804, 2.736, -3.869], [-7.738, -1.368, -3.869], [-3.869, -5.472, -1.935], [-1.935, 1.368, -1.935], [-3.869, 0.0, -1.935], [-5.804, -4.104, -1.935], [-7.738, 0.0, -1.935], [-9.673, -4.104, -1.935], [-7.738, 5.472, -1.935], [-1.935, -4.104, -1.935], [-7.738, -5.472, -1.935], [-5.804, 1.368, -1.935], [-1.935, -2.736, 0.0], [-3.869, -6.84, 0.0], [-5.804, -8.208, 0.0], [-3.869, -1.368, 0.0], [-5.804, 2.736, 0.0], [-7.738, -1.368, 0.0], [-9.673, -2.736, 0.0], [-7.738, 4.104, 0.0], [-5.804, -2.736, 0.0], [-7.738, -6.84, 0.0], [-7.738, 5.472, 1.935], [-1.935, -4.104, 1.935], [-3.869, -5.472, 1.935], [-1.935, 1.368, 1.935], [-7.738, -5.472, 1.935], [-5.804, 1.368, 1.935], [-7.738, 0.0, 1.935], [-9.673, -4.104, 1.935], [-3.869, 0.0, 1.935], [-5.804, -4.104, 1.935], [-9.673, -2.736, 3.869], [-7.738, 4.104, 3.869], [-1.935, -2.736, 3.869], [-3.869, -6.84, 3.869], [-5.804, -2.736, 3.869], [-7.738, -6.84, 3.869], [-5.804, 2.736, 3.869], [-7.738, -1.368, 3.869], [-5.804, -8.208, 3.869], [-3.869, -1.368, 3.869], [-7.709, -0.01, 5.835], [-9.654, -4.037, 5.878], [-7.7, 5.512, 5.766], [-1.934, -4.17, 5.742], [-3.879, 0.027, 5.802], [-5.83, -4.096, 5.839], [-7.776, -5.456, 5.776], [-5.799, 1.402, 5.919], [-3.885, -5.48, 5.79], [-1.93, 1.361, 5.767], [-7.753, 4.044, 7.573], [-3.871, -1.412, 7.66], [-7.816, -6.864, 7.681], [-3.857, -6.919, 7.682], [-5.854, -8.21, 7.678], [-7.706, -1.209, 7.882], [-1.951, -2.787, 7.637], [-5.839, -2.663, 7.766], [-9.564, -2.71, 7.903], [-5.895, 2.699, 8.005], [-3.898, -5.41, 9.438], [-7.54, -5.434, 9.476], [-0.407, -0.432, 9.635], [-2.053, 1.362, 9.552], [-2.931, -0.845, 9.711], [-5.708, -3.939, 9.735], [-2.085, -3.938, 9.691], [-7.939, 0.115, 9.963], [-9.388, -3.836, 10.09], [-6.348, 1.966, 10.504], [-4.083, -8.985, 11.236], [-7.356, -6.708, 11.412], [-9.066, -1.725, 11.51], [-3.858, 1.636, 11.47], [-3.737, -6.482, 11.521], [-1.098, -2.308, 11.649], [-9.881, -6.262, 11.634], [-7.209, -4.047, 11.901], [-3.452, -1.11, 11.95], [-3.807, -3.797, 11.954], [-6.777, 1.676, 13.403], [-6.098, -7.255, 13.542], [-1.9, 0.257, 13.737], [-5.189, -1.236, 13.813], [-1.658, -4.112, 13.809], [-7.338, 4.278, 13.868], [-10.45, -4.038, 14.01], [-3.125, -6.25, 13.903], [-8.139, -2.186, 13.983], [-5.42, -4.198, 14.001], [-4.223, 1.63, 14.219], [-7.81, -4.826, 14.429], [-9.117, -7.006, 15.61], [-3.496, -3.875, 15.822], [-8.399, 2.836, 15.848], [-8.661, -0.276, 16.029], [-6.212, -2.451, 16.273], [-6.548, -8.748, 16.397], [-5.741, 0.87, 16.339], [-0.12, 0.249, 16.546], [-6.085, -5.587, 16.405], [-3.254, -0.803, 16.522], [-3.7, -7.483, 16.583], [-8.96, -3.715, 16.712], [-4.852, -8.749, 19.136], [-7.512, -6.888, 18.837], [-3.973, 0.857, 19.078], [-4.283, -2.388, 18.921], [-4.507, -5.597, 19.053], [-10.1, -5.048, 19.26], [-6.536, 2.809, 18.665], [-6.864, -0.515, 18.917], [-7.09, -3.759, 19.162], [-1.43, -0.983, 19.107], [-1.649, -4.113, 18.738], [-9.654, -1.851, 19.151], [-3.72, -7.292, 21.79], [-6.364, -5.462, 21.563], [-6.713, -8.538, 21.555], [-3.184, -0.867, 21.753], [-3.479, -4.071, 21.552], [-9.008, -3.56, 21.668], [-9.312, -6.756, 21.575], [-5.796, 1.073, 21.578], [-5.976, -2.163, 21.574], [-4.295, -10.529, 21.871], [-8.368, 2.768, 21.502], [-8.614, -0.418, 21.736]]}}, {"contact_face": "(10-10)", "contact_strains_percent": [5.5, -3.1], "area_angstrom2": 105.9, "formula": "Al60P66Sc62", "electron_barrier_eV": 0.29, "hole_barrier_eV": 1.97, "interface_energy_J_per_m2": -1.17, "depth_of_the_deepest_atom_whose_bonding_differs_from_the_bulks_angstrom": 4.0, "k_mesh": [6, 2, 1], "largest_force_eV_per_angstrom": 0.072, "relaxation_settled": true, "thickest_mixed_layer_angstrom": 4.4, "contact_atoms": 62, "contact_atoms_over_3.6_angstrom_from_the_semiconductors": 26, "structure_from_the_learned_potential": {"lattice_angstrom": [[0.0, 5.472, 0.0], [-19.346, 0.0, 0.0], [8.847, 2.762, 37.916]], "species": ["Sc", "Sc", "Sc", "Sc", "Sc", "Sc", "Sc", "Sc", "Sc", "Sc", "Sc", "Sc", "P", "Al", "P", "Sc", "Sc", "Sc", "Sc", "Sc", "P", "P", "Al", "P", "Sc", "Sc", "P", "P", "P", "P", "P", "Al", "Al", "Al", "Al", "Al", "Al", "Al", "Al", "P", "Al", "Al", "P", "P", "P", "P", "Al", "P", "Al", "P", "Al", "P", "Al", "P", "Al", "P", "Al", "P", "Al", "P", "Al", "P", "Al", "P", "Al", "P", "Al", "P", "Al", "P", "Al", "P", "Al", "P", "Al", "P", "Al", "P", "Al", "P", "Al", "P", "Al", "P", "Al", "P", "Al", "P", "Al", "P", "Al", "P", "Al", "P", "Al", "P", "Al", "P", "Al", "P", "Al", "P", "Al", "P", "Al", "P", "Al", "P", "Al", "P", "Al", "P", "Al", "P", "Al", "P", "P", "P", "Al", "Al", "Al", "Al", "P", "P", "Al", "P", "Al", "Al", "Al", "Al", "P", "P", "P", "P", "P", "Al", "Sc", "Sc", "Sc", "P", "Sc", "Sc", "P", "Sc", "Sc", "P", "P", "Sc", "Al", "Al", "P", "P", "Sc", "Sc", "Al", "Sc", "Sc", "Sc", "Sc", "Sc", "Sc", "Sc", "Sc", "Sc", "Sc", "Sc", "Sc", "Sc", "Sc", "Sc", "Sc", "Sc", "Sc", "Sc", "Sc", "Sc", "Sc", "Sc", "Sc", "Sc", "Sc", "Sc", "Sc", "Sc", "Sc", "Sc", "Sc", "Sc"], "cartesian_positions_angstrom": [[-2.288, 1.643, -15.211], [-18.364, 1.553, -15.164], [-15.277, 1.782, -15.09], [-8.715, 1.679, -15.125], [-5.576, 1.687, -15.064], [-12.077, 1.692, -14.886], [-3.866, 4.372, -14.25], [-0.655, 4.214, -14.2], [-10.378, 4.288, -13.975], [-13.768, 4.633, -13.939], [-7.094, 4.453, -14.027], [-16.995, 4.367, -13.644], [-2.132, 0.389, -13.072], [-10.156, 1.664, -12.697], [-11.836, 5.442, -12.147], [-19.299, 1.463, -12.067], [-3.993, 1.612, -12.019], [-7.333, 1.724, -12.013], [-15.654, 1.579, -11.92], [-12.718, 2.839, -11.772], [-15.185, 4.213, -11.727], [-18.965, 4.107, -11.74], [-5.083, 4.277, -11.702], [-7.459, 4.409, -11.423], [-2.163, 4.133, -11.196], [-9.853, 3.941, -10.797], [-1.951, 1.419, -9.895], [-9.591, 1.425, -9.786], [-17.371, 1.358, -9.845], [-5.758, 1.678, -9.749], [-13.764, 1.515, -9.72], [-11.794, 0.308, -9.722], [-19.178, 5.349, -9.658], [-15.488, 5.302, -9.618], [-4.052, 5.57, -9.499], [-7.537, 5.632, -9.398], [-17.405, 2.65, -7.822], [-1.92, 2.633, -7.803], [-9.673, 2.698, -7.732], [-11.597, 4.126, -7.911], [-13.574, 2.758, -7.739], [-5.772, 2.828, -7.702], [-19.35, 4.031, -7.743], [-3.798, 4.119, -7.688], [-15.516, 4.072, -7.656], [-7.752, 4.114, -7.643], [-11.607, -0.036, -5.842], [-13.522, 1.361, -5.826], [-7.737, 0.039, -5.739], [-9.694, 1.364, -5.805], [-3.845, 0.02, -5.754], [-5.787, 1.378, -5.827], [0.01, -0.026, -5.798], [-1.913, 1.36, -5.822], [-15.488, 0.025, -5.769], [-17.426, 1.364, -5.832], [-9.673, 2.736, -3.869], [-11.608, 4.104, -3.869], [-5.804, 2.736, -3.869], [-7.738, 4.104, -3.869], [-1.935, 2.736, -3.869], [-3.869, 4.104, -3.869], [-17.412, 2.736, -3.869], [0.0, 4.104, -3.869], [-13.542, 2.736, -3.869], [-15.477, 4.104, -3.869], [-7.738, 0.0, -1.935], [-9.673, 1.368, -1.935], [-3.869, 0.0, -1.935], [-5.804, 1.368, -1.935], [0.0, 0.0, -1.935], [-1.935, 1.368, -1.935], [-15.477, 0.0, -1.935], [-17.412, 1.368, -1.935], [-11.608, 0.0, -1.935], [-13.542, 1.368, -1.935], [-5.804, 2.736, 0.0], [-7.738, 4.104, 0.0], [-1.935, 2.736, 0.0], [-3.869, 4.104, 0.0], [-17.412, 2.736, 0.0], [0.0, 4.104, 0.0], [-13.542, 2.736, 0.0], [-15.477, 4.104, 0.0], [-9.673, 2.736, 0.0], [-11.608, 4.104, 0.0], [-3.869, 0.0, 1.935], [-5.804, 1.368, 1.935], [0.0, 0.0, 1.935], [-1.935, 1.368, 1.935], [-15.477, 0.0, 1.935], [-17.412, 1.368, 1.935], [-11.608, 0.0, 1.935], [-13.542, 1.368, 1.935], [-7.738, 0.0, 1.935], [-9.673, 1.368, 1.935], [-1.935, 2.736, 3.869], [-3.869, 4.104, 3.869], [-17.412, 2.736, 3.869], [0.0, 4.104, 3.869], [-13.542, 2.736, 3.869], [-15.477, 4.104, 3.869], [-9.673, 2.736, 3.869], [-11.608, 4.104, 3.869], [-5.804, 2.736, 3.869], [-7.738, 4.104, 3.869], [-0.033, -0.06, 5.854], [-1.922, 1.355, 5.807], [-15.478, -0.005, 5.812], [-17.447, 1.312, 5.773], [-11.598, -0.031, 5.82], [-13.523, 1.335, 5.776], [-7.742, 0.013, 5.773], [-9.693, 1.372, 5.828], [-3.867, 0.011, 5.76], [-5.802, 1.355, 5.808], [-3.846, 4.088, 7.662], [-7.719, 4.072, 7.69], [-17.461, 2.636, 7.688], [-5.777, 2.724, 7.72], [-13.601, 2.622, 7.719], [-9.704, 2.775, 7.731], [-11.681, 4.145, 7.86], [-15.515, 4.115, 7.849], [-1.878, 2.711, 7.734], [0.021, 4.153, 7.905], [-15.467, 0.895, 8.71], [-3.831, 5.516, 9.526], [-7.628, 5.44, 9.599], [-11.494, 0.214, 9.737], [-5.71, 1.5, 9.784], [-9.513, 1.476, 9.671], [-1.93, 1.558, 9.796], [-17.393, 1.589, 9.864], [-13.497, 1.522, 9.956], [-1.337, 4.632, 10.057], [-17.403, 4.349, 10.125], [-13.956, 4.184, 10.263], [-7.636, 2.842, 10.99], [-11.924, 4.465, 11.834], [-19.283, 1.647, 11.696], [-9.5, 5.506, 11.874], [-3.597, 4.659, 11.729], [-3.637, 2.066, 11.833], [-15.489, 1.468, 11.822], [-19.26, 4.403, 11.876], [-15.719, 4.182, 12.035], [-6.049, 5.46, 12.066], [-10.061, 2.802, 12.532], [-12.232, 1.278, 12.84], [-7.87, 1.437, 13.247], [-1.735, 1.8, 13.465], [-1.803, 4.532, 13.686], [-17.552, 4.566, 13.854], [-4.792, 4.314, 14.636], [-14.15, 4.578, 13.963], [-7.993, 4.205, 14.224], [-11.222, 4.409, 14.514], [-9.658, 1.562, 15.215], [-16.069, 1.788, 15.113], [-19.28, 1.765, 15.238], [-6.248, 1.571, 15.217], [-3.276, 1.701, 15.42], [-12.886, 1.725, 15.477], [-9.558, 4.358, 17.128], [-12.878, 4.432, 17.156], [-16.068, 4.491, 16.893], [0.049, 4.491, 16.962], [-3.158, 4.443, 17.146], [-6.332, 4.367, 17.149], [-11.196, 1.644, 18.102], [-14.529, 1.702, 18.091], [-17.684, 1.74, 18.012], [-1.543, 1.724, 18.175], [-4.765, 1.68, 18.261], [-7.953, 1.63, 18.082], [-11.18, 4.377, 19.965], [-14.492, 4.421, 19.944], [-17.687, 4.456, 19.884], [-1.56, 4.461, 20.026], [-4.766, 4.44, 20.092], [-7.952, 4.399, 19.948], [-12.82, 1.643, 20.864], [-16.095, 1.706, 20.95], [0.076, 1.709, 21.002], [-3.183, 1.705, 21.135], [-6.436, 1.738, 21.11], [-9.555, 1.617, 20.98]]}, "structure_relaxed_in_r2scan": {"lattice_angstrom": [[0.0, 5.472, 0.0], [-19.346, 0.0, 0.0], [9.056, 2.876, 37.991]], "species": ["Sc", "Sc", "Sc", "Sc", "Sc", "Sc", "Sc", "Sc", "Sc", "Sc", "Sc", "Sc", "P", "Al", "P", "Sc", "Sc", "Sc", "Sc", "Sc", "P", "P", "Al", "P", "Sc", "Sc", "P", "P", "P", "P", "P", "Al", "Al", "Al", "Al", "Al", "Al", "Al", "Al", "P", "Al", "Al", "P", "P", "P", "P", "Al", "P", "Al", "P", "Al", "P", "Al", "P", "Al", "P", "Al", "P", "Al", "P", "Al", "P", "Al", "P", "Al", "P", "Al", "P", "Al", "P", "Al", "P", "Al", "P", "Al", "P", "Al", "P", "Al", "P", "Al", "P", "Al", "P", "Al", "P", "Al", "P", "Al", "P", "Al", "P", "Al", "P", "Al", "P", "Al", "P", "Al", "P", "Al", "P", "Al", "P", "Al", "P", "Al", "P", "Al", "P", "Al", "P", "Al", "P", "Al", "P", "P", "P", "Al", "Al", "Al", "Al", "P", "P", "Al", "P", "Al", "Al", "Al", "Al", "P", "P", "P", "P", "P", "Al", "Sc", "Sc", "Sc", "P", "Sc", "Sc", "P", "Sc", "Sc", "P", "P", "Sc", "Al", "Al", "P", "P", "Sc", "Sc", "Al", "Sc", "Sc", "Sc", "Sc", "Sc", "Sc", "Sc", "Sc", "Sc", "Sc", "Sc", "Sc", "Sc", "Sc", "Sc", "Sc", "Sc", "Sc", "Sc", "Sc", "Sc", "Sc", "Sc", "Sc", "Sc", "Sc", "Sc", "Sc", "Sc", "Sc", "Sc", "Sc", "Sc"], "cartesian_positions_angstrom": [[-2.162, 1.504, -15.306], [-18.295, 1.474, -15.217], [-15.294, 1.799, -15.201], [-8.626, 1.563, -15.199], [-5.485, 1.319, -14.887], [-12.11, 1.614, -14.954], [-3.831, 4.043, -14.307], [-0.739, 4.174, -14.199], [-10.447, 4.272, -14.155], [-13.796, 4.565, -13.96], [-7.146, 4.273, -13.885], [-17.01, 4.327, -13.628], [-2.358, 0.317, -13.122], [-10.159, 1.629, -12.794], [-11.902, 5.507, -12.409], [-19.467, 1.537, -12.167], [-3.92, 1.752, -11.853], [-7.36, 1.546, -11.979], [-15.576, 1.62, -12.007], [-12.638, 2.922, -11.666], [-15.157, 4.207, -11.704], [-18.992, 4.196, -11.769], [-4.958, 4.505, -11.82], [-7.229, 4.252, -11.252], [-2.151, 4.248, -11.134], [-9.71, 4.087, -11.155], [-1.94, 1.432, -9.881], [-9.637, 1.414, -9.914], [-17.346, 1.408, -9.892], [-5.792, 1.646, -9.695], [-13.68, 1.447, -9.723], [-11.804, 0.028, -9.845], [-19.129, 5.401, -9.701], [-15.474, 5.337, -9.642], [-4.08, 5.562, -9.489], [-7.59, 5.612, -9.372], [-17.396, 2.669, -7.857], [-1.902, 2.66, -7.814], [-9.72, 2.693, -7.814], [-11.607, 4.145, -7.794], [-13.544, 2.748, -7.76], [-5.812, 2.841, -7.692], [-19.336, 4.07, -7.775], [-3.809, 4.102, -7.686], [-15.499, 4.07, -7.691], [-7.795, 4.112, -7.614], [-11.614, -0.021, -5.817], [-13.538, 1.372, -5.819], [-7.766, 0.047, -5.744], [-9.702, 1.387, -5.825], [-3.847, 0.024, -5.776], [-5.797, 1.379, -5.816], [0.019, -0.02, -5.82], [-1.909, 1.37, -5.825], [-15.485, 0.016, -5.799], [-17.42, 1.378, -5.844], [-9.673, 2.736, -3.869], [-11.608, 4.104, -3.869], [-5.804, 2.736, -3.869], [-7.738, 4.104, -3.869], [-1.935, 2.736, -3.869], [-3.869, 4.104, -3.869], [-17.412, 2.736, -3.869], [0.0, 4.104, -3.869], [-13.542, 2.736, -3.869], [-15.477, 4.104, -3.869], [-7.738, 0.0, -1.935], [-9.673, 1.368, -1.935], [-3.869, 0.0, -1.935], [-5.804, 1.368, -1.935], [0.0, 0.0, -1.935], [-1.935, 1.368, -1.935], [-15.477, 0.0, -1.935], [-17.412, 1.368, -1.935], [-11.608, 0.0, -1.935], [-13.542, 1.368, -1.935], [-5.804, 2.736, 0.0], [-7.738, 4.104, 0.0], [-1.935, 2.736, 0.0], [-3.869, 4.104, 0.0], [-17.412, 2.736, 0.0], [0.0, 4.104, 0.0], [-13.542, 2.736, 0.0], [-15.477, 4.104, 0.0], [-9.673, 2.736, 0.0], [-11.608, 4.104, 0.0], [-3.869, 0.0, 1.935], [-5.804, 1.368, 1.935], [0.0, 0.0, 1.935], [-1.935, 1.368, 1.935], [-15.477, 0.0, 1.935], [-17.412, 1.368, 1.935], [-11.608, 0.0, 1.935], [-13.542, 1.368, 1.935], [-7.738, 0.0, 1.935], [-9.673, 1.368, 1.935], [-1.935, 2.736, 3.869], [-3.869, 4.104, 3.869], [-17.412, 2.736, 3.869], [0.0, 4.104, 3.869], [-13.542, 2.736, 3.869], [-15.477, 4.104, 3.869], [-9.673, 2.736, 3.869], [-11.608, 4.104, 3.869], [-5.804, 2.736, 3.869], [-7.738, 4.104, 3.869], [-0.045, -0.034, 5.844], [-1.938, 1.383, 5.835], [-15.477, 0.01, 5.851], [-17.45, 1.31, 5.738], [-11.601, -0.027, 5.836], [-13.514, 1.341, 5.754], [-7.736, 0.006, 5.798], [-9.689, 1.372, 5.809], [-3.859, 0.003, 5.788], [-5.798, 1.347, 5.796], [-3.874, 4.109, 7.697], [-7.705, 4.023, 7.678], [-17.416, 2.616, 7.658], [-5.747, 2.699, 7.726], [-13.608, 2.64, 7.69], [-9.74, 2.794, 7.709], [-11.701, 4.171, 7.88], [-15.507, 4.123, 7.888], [-1.913, 2.738, 7.817], [0.057, 4.122, 7.831], [-15.459, 0.967, 8.671], [-3.68, 5.416, 9.661], [-7.544, 5.459, 9.526], [-11.532, 0.249, 9.817], [-5.645, 1.477, 9.779], [-9.468, 1.352, 9.526], [-1.906, 1.622, 9.895], [-17.378, 1.626, 9.85], [-13.513, 1.586, 9.928], [-1.251, 4.587, 9.932], [-17.371, 4.386, 10.032], [-13.908, 4.246, 10.186], [-7.72, 2.839, 10.825], [-11.932, 4.552, 11.962], [-19.262, 1.682, 11.697], [-9.491, 5.611, 11.823], [-3.641, 4.648, 11.954], [-3.64, 2.02, 11.95], [-15.495, 1.574, 11.775], [-19.231, 4.432, 11.79], [-15.674, 4.286, 11.94], [-6.094, 5.451, 11.988], [-10.016, 2.915, 12.514], [-12.168, 1.4, 12.86], [-7.814, 1.51, 13.178], [-1.656, 1.795, 13.512], [-1.641, 4.528, 13.708], [-17.474, 4.488, 13.759], [-4.64, 4.452, 14.464], [-13.996, 4.599, 13.809], [-7.945, 4.296, 14.183], [-11.11, 4.488, 14.588], [-9.557, 1.624, 15.195], [-15.981, 1.702, 15.105], [-19.146, 1.72, 15.229], [-6.144, 1.655, 15.092], [-3.177, 1.827, 15.502], [-12.879, 1.811, 15.564], [-9.369, 4.392, 17.084], [-12.791, 4.492, 17.21], [-15.93, 4.412, 16.81], [0.191, 4.456, 16.884], [-3.025, 4.541, 17.12], [-6.161, 4.411, 16.984], [-11.06, 1.664, 18.121], [-14.457, 1.675, 18.243], [-17.561, 1.687, 18.033], [-1.406, 1.762, 18.193], [-4.642, 1.762, 18.309], [-7.792, 1.687, 18.019], [-10.995, 4.379, 19.933], [-14.365, 4.386, 20.065], [-17.546, 4.396, 19.818], [-1.393, 4.485, 20.064], [-4.617, 4.512, 20.072], [-7.758, 4.471, 19.851], [-12.66, 1.638, 20.902], [-16.001, 1.617, 21.139], [0.208, 1.711, 21.026], [-3.094, 1.744, 21.167], [-6.33, 1.904, 21.189], [-9.433, 1.624, 21.021]]}}, {"contact_face": "(10-11)", "contact_strains_percent": [-5.1, -5.9], "area_angstrom2": 105.9, "formula": "Al59P66Sc71", "electron_barrier_eV": 0.26, "hole_barrier_eV": 2.0, "interface_energy_J_per_m2": -1.59, "rough_electron_barriers_at_the_semiconductors_upper_and_lower_faces_from_the_field_in_its_middle_eV": [0.19, 0.33], "depth_of_the_deepest_atom_whose_bonding_differs_from_the_bulks_angstrom": 3.9, "k_mesh": [4, 2, 1], "largest_force_eV_per_angstrom": 0.045, "relaxation_settled": true, "thickest_mixed_layer_angstrom": 4.4, "contact_atoms": 71, "contact_atoms_over_3.6_angstrom_from_the_semiconductors": 28, "structure_from_the_learned_potential": {"lattice_angstrom": [[-7.738, 5.472, 0.0], [-3.869, -10.944, 0.0], [0.201, 3.093, 38.914]], "species": ["Sc", "Sc", "Sc", "Sc", "Sc", "Sc", "Sc", "Sc", "Sc", "Sc", "Sc", "Sc", "P", "P", "Al", "Sc", "Sc", "Sc", "Sc", "Sc", "Sc", "Sc", "Sc", "Sc", "P", "P", "Sc", "Al", "P", "P", "Al", "Sc", "P", "Al", "Sc", "P", "Al", "P", "Al", "P", "P", "Al", "P", "Al", "Al", "P", "Al", "Al", "Al", "Al", "Al", "P", "P", "P", "P", "Al", "P", "Al", "P", "Al", "P", "Al", "P", "Al", "P", "Al", "P", "Al", "P", "Al", "P", "Al", "P", "Al", "P", "Al", "P", "Al", "P", "Al", "P", "Al", "P", "Al", "P", "Al", "P", "Al", "P", "Al", "P", "Al", "P", "Al", "P", "Al", "P", "Al", "P", "Al", "P", "Al", "P", "Al", "P", "Al", "P", "Al", "P", "Al", "P", "Al", "P", "Al", "P", "Al", "P", "Al", "P", "Al", "P", "Al", "P", "Al", "P", "P", "P", "P", "Al", "P", "P", "Al", "Al", "Al", "Al", "Sc", "Al", "Al", "Al", "P", "Sc", "P", "P", "P", "Sc", "Al", "P", "Sc", "Sc", "Sc", "Sc", "Sc", "Sc", "Sc", "Sc", "Al", "P", "P", "P", "P", "Sc", "Sc", "Sc", "Sc", "Sc", "Sc", "Sc", "Sc", "Sc", "Sc", "Sc", "Sc", "Sc", "Sc", "Sc", "Sc", "Sc", "Sc", "Sc", "Sc", "Sc", "Sc", "Sc", "Sc", "Sc", "Sc", "Sc", "Sc", "Sc", "Sc", "Sc", "Sc", "Sc", "Sc", "Sc", "Sc"], "cartesian_positions_angstrom": [[-4.433, 3.256, -17.023], [-6.393, -2.112, -16.757], [-3.824, -4.11, -16.763], [-9.0, -0.527, -16.737], [-1.696, 1.394, -16.657], [-7.242, 1.841, -16.543], [-6.8, -5.169, -16.509], [-2.139, -1.712, -16.317], [-7.011, 4.844, -16.224], [-9.428, -3.523, -16.402], [-4.175, -7.005, -16.291], [-4.556, 0.393, -15.983], [-5.588, 2.813, -14.74], [-5.05, -5.062, -14.623], [-7.021, -0.429, -14.409], [-6.723, -7.661, -14.289], [-4.467, -2.432, -14.051], [-7.542, -3.337, -14.005], [-8.091, 2.742, -13.73], [-2.461, -5.442, -13.76], [-3.495, -8.838, -13.633], [-2.097, 0.052, -13.552], [-9.308, -5.937, -13.341], [-5.144, 1.408, -12.484], [-7.704, 0.585, -12.32], [-7.687, 4.996, -12.113], [-5.474, -5.091, -12.123], [-2.727, -3.057, -11.882], [-3.906, -0.882, -11.84], [-7.515, -6.836, -11.741], [-5.645, -8.386, -11.676], [-6.346, -1.781, -11.599], [-3.575, -6.852, -11.62], [-9.132, -2.554, -11.433], [-7.72, 2.772, -10.606], [-5.774, -4.02, -9.776], [-11.568, -5.236, -9.781], [-5.837, 1.292, -9.723], [-7.956, -0.204, -9.82], [-9.57, -4.049, -9.614], [-2.025, -4.006, -9.668], [-7.689, -5.482, -9.701], [-1.942, 1.461, -9.59], [-3.827, 0.032, -9.655], [-3.825, -5.526, -9.604], [-7.711, 4.093, -7.931], [-5.758, 2.69, -7.782], [-5.822, -2.736, -7.75], [-9.632, -2.744, -7.662], [-1.963, -2.696, -7.696], [-5.795, -8.169, -7.657], [-7.728, -6.839, -7.756], [-3.893, -1.349, -7.74], [-7.747, -1.346, -7.712], [-3.84, -6.85, -7.678], [-3.882, 0.009, -5.786], [-5.809, -4.101, -5.822], [-7.739, -5.48, -5.8], [-5.804, 1.385, -5.812], [-7.731, 5.437, -5.843], [-1.916, -4.095, -5.802], [-3.863, -5.448, -5.773], [-1.922, 1.337, -5.796], [-7.722, 0.007, -5.784], [-9.681, -4.139, -5.78], [-5.804, -8.208, -3.869], [-3.869, -1.368, -3.869], [-5.804, -2.736, -3.869], [-7.738, -6.84, -3.869], [-9.673, -2.736, -3.869], [-7.738, 4.104, -3.869], [-1.935, -2.736, -3.869], [-3.869, -6.84, -3.869], [-5.804, 2.736, -3.869], [-7.738, -1.368, -3.869], [-3.869, -5.472, -1.935], [-1.935, 1.368, -1.935], [-3.869, 0.0, -1.935], [-5.804, -4.104, -1.935], [-7.738, 0.0, -1.935], [-9.673, -4.104, -1.935], [-7.738, 5.472, -1.935], [-1.935, -4.104, -1.935], [-7.738, -5.472, -1.935], [-5.804, 1.368, -1.935], [-1.935, -2.736, 0.0], [-3.869, -6.84, 0.0], [-5.804, -8.208, 0.0], [-3.869, -1.368, 0.0], [-5.804, 2.736, 0.0], [-7.738, -1.368, 0.0], [-9.673, -2.736, 0.0], [-7.738, 4.104, 0.0], [-5.804, -2.736, 0.0], [-7.738, -6.84, 0.0], [-7.738, 5.472, 1.935], [-1.935, -4.104, 1.935], [-3.869, -5.472, 1.935], [-1.935, 1.368, 1.935], [-7.738, -5.472, 1.935], [-5.804, 1.368, 1.935], [-7.738, 0.0, 1.935], [-9.673, -4.104, 1.935], [-3.869, 0.0, 1.935], [-5.804, -4.104, 1.935], [-9.673, -2.736, 3.869], [-7.738, 4.104, 3.869], [-1.935, -2.736, 3.869], [-3.869, -6.84, 3.869], [-5.804, -2.736, 3.869], [-7.738, -6.84, 3.869], [-5.804, 2.736, 3.869], [-7.738, -1.368, 3.869], [-5.804, -8.208, 3.869], [-3.869, -1.368, 3.869], [-7.823, 0.011, 5.787], [-9.674, -4.152, 5.764], [-7.764, 5.47, 5.768], [-2.003, -4.094, 5.828], [-3.835, 0.01, 5.778], [-5.753, -4.084, 5.784], [-7.677, -5.416, 5.733], [-5.807, 1.38, 5.935], [-3.88, -5.545, 5.837], [-1.923, 1.387, 5.844], [-7.508, -6.706, 7.666], [-7.789, -1.456, 7.712], [-7.795, 4.062, 7.684], [-5.629, 3.045, 7.713], [-3.885, -1.29, 7.761], [-3.848, -6.823, 7.853], [-9.754, -2.817, 7.682], [-5.776, -2.799, 7.749], [-5.716, -8.283, 7.855], [-2.029, -2.908, 7.904], [-5.964, 0.236, 8.458], [-8.688, 0.122, 9.389], [-7.626, 5.409, 9.604], [-7.622, -5.552, 9.719], [-9.616, -4.146, 9.631], [-7.674, 2.604, 9.95], [-5.068, 2.298, 9.982], [-1.767, 1.319, 9.934], [-5.98, -3.756, 9.901], [-3.899, -5.312, 10.025], [-3.662, -0.261, 10.044], [-2.575, -2.932, 10.41], [-8.068, -2.449, 10.929], [-5.946, 0.651, 11.76], [-9.578, -6.578, 11.833], [-6.726, -8.069, 11.794], [-1.551, -0.975, 11.872], [-3.48, -9.205, 11.844], [-4.769, -2.459, 11.916], [-9.438, 0.681, 12.114], [-6.576, -5.138, 12.185], [-3.927, -6.741, 12.29], [-7.525, 2.53, 12.69], [-8.836, -4.161, 12.836], [-7.305, -1.079, 13.017], [-4.456, -5.017, 14.175], [-9.66, -1.669, 14.151], [-5.236, 2.348, 14.379], [-2.649, 0.527, 14.402], [-6.984, -3.286, 14.414], [-7.812, 4.201, 14.605], [-4.817, -8.07, 14.59], [-7.476, -6.278, 14.7], [-2.73, -2.604, 14.641], [-7.894, 0.92, 14.799], [-5.321, -0.801, 14.814], [-10.0, -4.509, 15.037], [-3.178, 2.408, 17.007], [-5.012, -3.115, 16.958], [-0.658, 0.626, 17.102], [-2.482, -4.938, 16.856], [-5.753, 4.18, 17.075], [-7.647, -1.334, 17.001], [-5.317, -6.144, 17.259], [-3.356, -0.681, 17.338], [-10.501, -2.449, 17.243], [-8.546, 2.961, 17.364], [-7.87, -4.354, 17.414], [-5.944, 1.14, 17.353], [-4.944, -8.419, 19.704], [-3.065, -2.98, 19.598], [-10.18, -4.734, 19.535], [-8.204, 0.697, 19.571], [-7.534, -6.636, 19.667], [-5.638, -1.128, 19.552], [-3.283, -5.993, 19.879], [-1.358, -0.56, 19.934], [-8.523, -2.314, 19.878], [-6.488, 3.139, 19.938], [-5.833, -4.161, 19.922], [-3.903, 1.3, 20.016]]}, "structure_relaxed_in_r2scan": {"lattice_angstrom": [[-7.738, 5.472, 0.0], [-3.869, -10.944, 0.0], [0.298, 3.167, 38.922]], "species": ["Sc", "Sc", "Sc", "Sc", "Sc", "Sc", "Sc", "Sc", "Sc", "Sc", "Sc", "Sc", "P", "P", "Al", "Sc", "Sc", "Sc", "Sc", "Sc", "Sc", "Sc", "Sc", "Sc", "P", "P", "Sc", "Al", "P", "P", "Al", "Sc", "P", "Al", "Sc", "P", "Al", "P", "Al", "P", "P", "Al", "P", "Al", "Al", "P", "Al", "Al", "Al", "Al", "Al", "P", "P", "P", "P", "Al", "P", "Al", "P", "Al", "P", "Al", "P", "Al", "P", "Al", "P", "Al", "P", "Al", "P", "Al", "P", "Al", "P", "Al", "P", "Al", "P", "Al", "P", "Al", "P", "Al", "P", "Al", "P", "Al", "P", "Al", "P", "Al", "P", "Al", "P", "Al", "P", "Al", "P", "Al", "P", "Al", "P", "Al", "P", "Al", "P", "Al", "P", "Al", "P", "Al", "P", "Al", "P", "Al", "P", "Al", "P", "Al", "P", "Al", "P", "Al", "P", "P", "P", "P", "Al", "P", "P", "Al", "Al", "Al", "Al", "Sc", "Al", "Al", "Al", "P", "Sc", "P", "P", "P", "Sc", "Al", "P", "Sc", "Sc", "Sc", "Sc", "Sc", "Sc", "Sc", "Sc", "Al", "P", "P", "P", "P", "Sc", "Sc", "Sc", "Sc", "Sc", "Sc", "Sc", "Sc", "Sc", "Sc", "Sc", "Sc", "Sc", "Sc", "Sc", "Sc", "Sc", "Sc", "Sc", "Sc", "Sc", "Sc", "Sc", "Sc", "Sc", "Sc", "Sc", "Sc", "Sc", "Sc", "Sc", "Sc", "Sc", "Sc", "Sc", "Sc"], "cartesian_positions_angstrom": [[-4.349, 3.262, -16.988], [-6.391, -2.063, -16.755], [-3.861, -4.124, -16.772], [-9.063, -0.528, -16.741], [-1.71, 1.358, -16.614], [-7.256, 1.806, -16.552], [-6.839, -5.088, -16.566], [-2.163, -1.791, -16.293], [-7.005, 4.811, -16.244], [-9.466, -3.5, -16.331], [-4.26, -7.034, -16.332], [-4.536, 0.368, -15.975], [-5.578, 2.794, -14.715], [-5.109, -5.151, -14.619], [-7.108, -0.478, -14.413], [-6.728, -7.601, -14.244], [-4.51, -2.54, -14.039], [-7.572, -3.375, -13.977], [-8.114, 2.801, -13.755], [-2.466, -5.4, -13.778], [-3.52, -8.822, -13.614], [-2.128, 0.113, -13.559], [-9.337, -5.953, -13.345], [-5.107, 1.46, -12.449], [-7.654, 0.617, -12.364], [-7.714, 5.033, -12.12], [-5.491, -5.097, -12.13], [-2.746, -3.08, -11.903], [-3.914, -0.893, -11.852], [-7.538, -6.859, -11.721], [-5.681, -8.415, -11.676], [-6.358, -1.815, -11.64], [-3.59, -6.894, -11.608], [-9.139, -2.531, -11.412], [-7.726, 2.761, -10.672], [-5.777, -4.044, -9.758], [-11.557, -5.243, -9.794], [-5.839, 1.295, -9.695], [-7.956, -0.21, -9.885], [-9.558, -4.062, -9.616], [-2.02, -4.02, -9.671], [-7.685, -5.492, -9.712], [-1.943, 1.438, -9.589], [-3.84, 0.022, -9.671], [-3.826, -5.531, -9.631], [-7.713, 4.102, -7.919], [-5.763, 2.701, -7.788], [-5.826, -2.73, -7.765], [-9.615, -2.744, -7.68], [-1.949, -2.701, -7.714], [-5.793, -8.172, -7.676], [-7.728, -6.834, -7.753], [-3.884, -1.357, -7.749], [-7.741, -1.326, -7.733], [-3.834, -6.853, -7.694], [-3.881, 0.009, -5.805], [-5.805, -4.093, -5.82], [-7.735, -5.473, -5.811], [-5.806, 1.39, -5.811], [-7.733, 5.441, -5.857], [-1.919, -4.088, -5.803], [-3.863, -5.45, -5.794], [-1.926, 1.346, -5.794], [-7.725, 0.006, -5.801], [-9.679, -4.131, -5.778], [-5.804, -8.208, -3.869], [-3.869, -1.368, -3.869], [-5.804, -2.736, -3.869], [-7.738, -6.84, -3.869], [-9.673, -2.736, -3.869], [-7.738, 4.104, -3.869], [-1.935, -2.736, -3.869], [-3.869, -6.84, -3.869], [-5.804, 2.736, -3.869], [-7.738, -1.368, -3.869], [-3.869, -5.472, -1.935], [-1.935, 1.368, -1.935], [-3.869, 0.0, -1.935], [-5.804, -4.104, -1.935], [-7.738, 0.0, -1.935], [-9.673, -4.104, -1.935], [-7.738, 5.472, -1.935], [-1.935, -4.104, -1.935], [-7.738, -5.472, -1.935], [-5.804, 1.368, -1.935], [-1.935, -2.736, 0.0], [-3.869, -6.84, 0.0], [-5.804, -8.208, 0.0], [-3.869, -1.368, 0.0], [-5.804, 2.736, 0.0], [-7.738, -1.368, 0.0], [-9.673, -2.736, 0.0], [-7.738, 4.104, 0.0], [-5.804, -2.736, 0.0], [-7.738, -6.84, 0.0], [-7.738, 5.472, 1.935], [-1.935, -4.104, 1.935], [-3.869, -5.472, 1.935], [-1.935, 1.368, 1.935], [-7.738, -5.472, 1.935], [-5.804, 1.368, 1.935], [-7.738, 0.0, 1.935], [-9.673, -4.104, 1.935], [-3.869, 0.0, 1.935], [-5.804, -4.104, 1.935], [-9.673, -2.736, 3.869], [-7.738, 4.104, 3.869], [-1.935, -2.736, 3.869], [-3.869, -6.84, 3.869], [-5.804, -2.736, 3.869], [-7.738, -6.84, 3.869], [-5.804, 2.736, 3.869], [-7.738, -1.368, 3.869], [-5.804, -8.208, 3.869], [-3.869, -1.368, 3.869], [-7.817, 0.025, 5.799], [-9.687, -4.146, 5.766], [-7.769, 5.461, 5.787], [-2.002, -4.089, 5.815], [-3.859, 0.001, 5.799], [-5.756, -4.089, 5.791], [-7.689, -5.419, 5.753], [-5.811, 1.376, 5.913], [-3.872, -5.542, 5.855], [-1.938, 1.372, 5.828], [-7.546, -6.756, 7.653], [-7.811, -1.458, 7.687], [-7.812, 4.021, 7.672], [-5.667, 2.982, 7.748], [-3.881, -1.297, 7.768], [-3.872, -6.828, 7.865], [-9.771, -2.812, 7.697], [-5.782, -2.769, 7.735], [-5.732, -8.301, 7.843], [-2.04, -2.974, 7.939], [-5.992, 0.208, 8.597], [-8.782, 0.147, 9.332], [-7.634, 5.387, 9.587], [-7.618, -5.574, 9.693], [-9.621, -4.172, 9.616], [-7.704, 2.592, 9.949], [-5.115, 2.345, 10.046], [-1.777, 1.304, 9.895], [-5.998, -3.754, 9.868], [-3.934, -5.355, 10.108], [-3.662, -0.299, 10.056], [-2.576, -2.923, 10.46], [-8.067, -2.393, 10.861], [-5.852, 0.689, 11.858], [-9.58, -6.552, 11.832], [-6.678, -8.015, 11.77], [-1.534, -0.933, 11.87], [-3.481, -9.226, 11.835], [-4.743, -2.446, 11.909], [-9.399, 0.684, 12.082], [-6.516, -5.061, 12.135], [-4.02, -6.823, 12.351], [-7.533, 2.574, 12.702], [-8.817, -4.124, 12.779], [-7.315, -1.076, 12.963], [-4.42, -4.998, 14.143], [-9.665, -1.691, 14.12], [-5.227, 2.404, 14.414], [-2.825, 0.487, 14.275], [-6.968, -3.267, 14.392], [-7.886, 4.309, 14.606], [-4.819, -8.174, 14.593], [-7.418, -6.271, 14.687], [-2.713, -2.582, 14.55], [-7.892, 0.907, 14.78], [-5.38, -0.802, 14.873], [-9.941, -4.521, 15.018], [-3.143, 2.425, 16.993], [-4.968, -3.085, 16.918], [-0.592, 0.64, 17.138], [-2.452, -4.911, 16.831], [-5.714, 4.217, 17.069], [-7.631, -1.324, 17.05], [-5.288, -6.126, 17.218], [-3.295, -0.665, 17.307], [-10.468, -2.426, 17.26], [-8.503, 2.968, 17.331], [-7.825, -4.322, 17.399], [-5.908, 1.161, 17.352], [-4.9, -8.392, 19.737], [-3.012, -2.941, 19.596], [-10.114, -4.679, 19.586], [-8.126, 0.74, 19.605], [-7.477, -6.617, 19.702], [-5.575, -1.112, 19.553], [-3.24, -5.942, 19.921], [-1.306, -0.539, 19.922], [-8.508, -2.278, 19.915], [-6.455, 3.196, 19.902], [-5.792, -4.12, 19.872], [-3.846, 1.319, 20.0]]}}], "notes_on_the_results": {"notes": ["in cells 1, 2, 3 and 4 the two interfaces together are rich in the semiconductor's anions, as the search could choose among a face's endings and add atoms; a real contact with fewer to draw on could have another barrier", "in all of its cells the two crystals have mixed, so the interface isn't abrupt: the barrier there is that of the mixed layer found, and not of the contact's own crystal and face, and the interface energy includes the heat of that reaction, as far as this thin cell and short search let it go", "the search could add or remove atoms at the chemical potentials given, as if from a reservoir, and the interface energy includes what that gained; had the two crystals been their only source, with pure elements left over, the same cells would give −1.04 J/m², or less if those elements reacted in turn"]}, "run_times": ["structure search with the learned potential PET-MAD, 5 runs (188 to 214 atoms): 729 to 935 s each on 16 vCPUs (AMD EPYC).", "r²SCAN relaxation in our DFT code, 4 runs (188 to 210 atoms): 331 to 819 s each on 16 vCPUs (AMD EPYC, Intel Xeon).", "r²SCAN single point in our DFT code (188 atoms): 940 s on 16 vCPUs (AMD EPYC).", "r²SCAN single point in our DFT code, 3 runs (188 to 210 atoms): 170 to 652 s each on 16 vCPUs (AMD EPYC, Intel Xeon)."]}